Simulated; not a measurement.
{"formula": "Fe5Ge", "space_group": "P-3m1", "property": "plasma frequency and Fermi velocity", "method": {"name": "r²SCAN", "program": "The DFT code and BoltzTraP2 26.3.1", "known_error": "In our tests on 28 metals, its plasma frequencies missed the measured ones by 13% in the median and were mostly too high, most of all in the magnets Fe and FeSn, at 1.7 and 2.6 times the measured."}, "notes": ["BoltzTraP2 interpolated the bands from 2206 irreducible k-points. The sums over the Fermi surface are at 300 K, without spin–orbit coupling. The plasma frequency is Drude's, unscreened. All electrons are taken to have one mean free path λ, which isn't calculated. Correlations that make electrons heavier are left out.", "These are the figures of the magnetic order that is given, and can change much with that order.", "The remaining notes are on the crystal's structure and ground state.", "r²SCAN puts the magnetic metals Cr, Fe and Co too low in energy beside many of their compounds, so one that has been made can seem unstable, most of all where that element is among its competing phases.", "r²SCAN can give a metal moments that are too large, or that the real one lacks, and can choose the wrong order."], "structure": {"cell": {"a": 4.07, "c": 5.004}, "sites": [["Fe", "1a", 0, 0, 0], ["Fe", "2d", "1/3", "2/3", 0.1737], ["Fe", "2d", "1/3", "2/3", 0.682], ["Ge", "1b", 0, 0, 0.5]], "relaxed_in": "r²SCAN", "starting_structure": "a calculated one from the Open Quantum Materials Database"}, "values": {"plasma_frequency_eV": 5.16, "rms_fermi_velocity_1e5_m_per_s": 4.59, "resistivity_times_mean_free_path_1e-16_ohm_m2": 11.2, "lowest_plasma_frequency_eV": 4.35, "highest_plasma_frequency_eV": 5.52, "resistivity_times_mean_free_path_along_best_axis_1e-16_ohm_m2": 9.76, "resistivity_times_mean_free_path_along_worst_axis_1e-16_ohm_m2": 16.0, "spin_polarisation_of_current_percent": 75}, "ground_state": {"method": "r²SCAN", "program": "dft", "energy_above_hull_meV_per_atom": 7, "magnetic_order": "ferromagnetic"}, "notes_on_the_results": {"notes": ["The plasma frequency is 5.52 eV in the ab plane and 4.35 along c, with a root mean square of 5.16.", "The resistivity times λ is 9.76 × 10⁻¹⁶ Ω m² in the ab plane and 16.0 along c, with a harmonic mean of 11.2.", "The mean plasma frequency is 4.83 eV for the majority spin and 1.81 eV for the minority spin, which add in squares. In these sums the two spins have 0.16 and 0.42 states per eV and atom, with root-mean-square velocities of 8.28 and 1.88 × 10⁵ m/s. With one relaxation time, the current's spin polarisation is 75%, in favour of the majority spin."]}, "run_times": {"this_property": ["r²SCAN single point with band energies, 11 runs (6 atoms, 1,152 k-points, spin-polarised): from 7 s (bands at 424 k-points) to 17 s (bands at 336 k-points) on 16 vCPUs (AMD EPYC), summing to 2.1 min.", "BoltzTraP2, band interpolation and Boltzmann transport, 4 runs (6 atoms, 9 bands): from 16 s (336 irreducible k-points) to 38 s (2,206 irreducible k-points) on 4 vCPUs (AMD EPYC), summing to 91 s.", "Together these used 40 vCPU-minutes."]}}